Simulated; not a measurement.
{"series": "A molecule breaks one of its bonds on a bare surface (the surface: bare Si(111), with adatoms and rest atoms (2×2))", "what_changes": "the etchant", "about": "These values are gathered from the members' own records, and the series may have further members that aren't given here. A pair of members is compared in the methods that have both. The methods disagree on it if two put it in opposite orders, each by more than any stated margin, and it's otherwise too close to tell if one is within that margin. Signs are counted likewise. A percentage is null where the mean size is within the margin. Agreement between methods doesn't show that they're right.", "quantities": [{"quantity": "the barrier from the lowest earlier minimum on the surface to the saddle, in eV", "methods_and_checks": ["Plane-wave PAW DFT on slabs in the DFT code, with no zero-point terms. A learned potential proposed the structures, r²SCAN+rVV10 converged them, and any other method is a single point on those. This sort of step hasn't been checked against measurements. Where 17 saddles from the same search were set against experiments, mostly for small molecules on silicon and metals, r²SCAN+rVV10's energy from the gas was off by 0.38 eV on average (70% of their mean size), and too low in 16. RPBE has no dispersion term, so can put a state that dispersion binds, as it does a large adsorbed molecule, far too high. The methods' agreement is therefore also counted without it."], "members": [{"member": "Br₂", "note": "A path with no barrier was found."}, {"member": "CCl₄", "note": "Its own record lists a doubt.", "r²SCAN+rVV10": 0.2, "HSE06-D3(BJ)": 0.43, "rev-vdW-DF2": 0.15, "RPBE": 0.07}, {"member": "CF₃I", "note": "Its own record lists a doubt.", "r²SCAN+rVV10": 0.33, "HSE06-D3(BJ)": 0.39, "rev-vdW-DF2": 0.28, "RPBE": 0.44}, {"member": "CF₄", "note": "Its own record lists a doubt. Its path leads to CF₃ (on 1 Si) + F (on 1 Si), with the surface's Si49–Si61 parted, in a form 0.91 eV above the lowest product found in r²SCAN+rVV10. The barrier to that one wasn't calculated.", "r²SCAN+rVV10": 1.54, "HSE06-D3(BJ)": 1.77, "rev-vdW-DF2": 1.51, "RPBE": 1.56}, {"member": "CHF₃", "note": "Its own record lists a doubt.", "r²SCAN+rVV10": 0.94, "HSE06-D3(BJ)": 1.08, "rev-vdW-DF2": 0.95, "RPBE": 0.99}, {"member": "CH₂F₂", "note": "Its own record lists a doubt.", "r²SCAN+rVV10": 0.73, "HSE06-D3(BJ)": 0.82, "rev-vdW-DF2": 0.75, "RPBE": 0.82}, {"member": "CH₃Cl", "note": "Its own record lists a doubt.", "r²SCAN+rVV10": 0.4, "HSE06-D3(BJ)": 0.44, "rev-vdW-DF2": 0.42, "RPBE": 0.41}, {"member": "CH₃F", "note": "Its own record lists a doubt.", "r²SCAN+rVV10": 0.59, "HSE06-D3(BJ)": 0.67, "rev-vdW-DF2": 0.61, "RPBE": 0.71}, {"member": "COF₂", "note": "Other bonds changed too, so its value isn't this step's. Its path starts from an adduct with the surface, whose forming wasn't followed. Its path starts after some of the surface's atoms have changed their bonds, whose barrier wasn't calculated."}, {"member": "ClF₃", "note": "A path with no barrier was found."}, {"member": "Cl₂", "note": "A path with no barrier was found."}, {"member": "F₂", "note": "A path with no barrier was found."}, {"member": "NF₃", "note": "Its own record lists a doubt.", "r²SCAN+rVV10": 0.32, "HSE06-D3(BJ)": 0.53, "rev-vdW-DF2": 0.22, "RPBE": 0.27}, {"member": "PF₃", "note": "Its own record lists a doubt. DFT also followed a path whose top lies 0.49 eV lower. It was passed over for a side reaction or for its product, so there may be an easier way.", "r²SCAN+rVV10": 0.94, "HSE06-D3(BJ)": 1.01, "rev-vdW-DF2": 0.85, "RPBE": 0.95}, {"member": "SF₄", "note": "Its own record lists a doubt.", "r²SCAN+rVV10": 0.17, "HSE06-D3(BJ)": 0.21, "rev-vdW-DF2": 0.1, "RPBE": 0.24}, {"member": "SF₆", "note": "Its own record lists a doubt.", "r²SCAN+rVV10": 0.64, "HSE06-D3(BJ)": 0.97, "rev-vdW-DF2": 0.18, "RPBE": 0.21}, {"member": "SOCl₂", "note": "A path with no barrier was found."}, {"member": "XeF₂", "note": "A path with no barrier was found."}], "agreement": {"margin": 0.03, "all methods but RPBE": {"on_each_member's_sign": {"agree": 11, "disagree": 0}, "on_each_pair's_order": {"agree": 43, "disagree": 8, "too_close_to_tell": 4}}, "all methods": {"on_each_member's_sign": {"agree": 11, "disagree": 0}, "on_each_pair's_order": {"agree": 40, "disagree": 9, "too_close_to_tell": 6}}, "HSE06-D3(BJ) against r²SCAN+rVV10": {"on_each_member's_sign": {"agree": 11, "disagree": 0}, "on_each_pair's_order": {"agree": 48, "disagree": 3, "too_close_to_tell": 4}, "mean_difference": 0.138, "mean_absolute_difference_as_percent_of_the_mean_size": 22.4, "mean_absolute_difference_in_changes_between_members_as_percent_of_their_mean_size": 24.1}, "rev-vdW-DF2 against r²SCAN+rVV10": {"on_each_member's_sign": {"agree": 11, "disagree": 0}, "on_each_pair's_order": {"agree": 47, "disagree": 4, "too_close_to_tell": 4}, "mean_difference": -0.0709, "mean_absolute_difference_as_percent_of_the_mean_size": 13.5, "mean_absolute_difference_in_changes_between_members_as_percent_of_their_mean_size": 26.7}, "RPBE against r²SCAN+rVV10": {"on_each_member's_sign": {"agree": 11, "disagree": 0}, "on_each_pair's_order": {"agree": 45, "disagree": 4, "too_close_to_tell": 6}, "mean_difference": -0.0118, "mean_absolute_difference_as_percent_of_the_mean_size": 16.0, "mean_absolute_difference_in_changes_between_members_as_percent_of_their_mean_size": 33.8}}}, {"quantity": "the largest rise on the whole way from the reactants to the products, any desorption included, in eV", "methods_and_checks": ["Plane-wave PAW DFT on slabs in the DFT code, with no zero-point terms. A learned potential proposed the structures, r²SCAN+rVV10 converged them, and any other method is a single point on those. This sort of step hasn't been checked against measurements. Where 17 saddles from the same search were set against experiments, mostly for small molecules on silicon and metals, r²SCAN+rVV10's energy from the gas was off by 0.38 eV on average (70% of their mean size), and too low in 16. RPBE has no dispersion term, so can put a state that dispersion binds, as it does a large adsorbed molecule, far too high. The methods' agreement is therefore also counted without it."], "members": [{"member": "Br₂", "note": "No saddle was found. Its own record lists a doubt.", "r²SCAN+rVV10": 0.0}, {"member": "CCl₄", "note": "Its own record lists a doubt.", "r²SCAN+rVV10": 0.2, "HSE06-D3(BJ)": 0.43, "rev-vdW-DF2": 0.15, "RPBE": 0.28}, {"member": "CF₃I", "note": "Its own record lists a doubt.", "r²SCAN+rVV10": 0.33, "HSE06-D3(BJ)": 0.39, "rev-vdW-DF2": 0.28, "RPBE": 0.44}, {"member": "CF₄", "note": "Its own record lists a doubt. Its path leads to CF₃ (on 1 Si) + F (on 1 Si), with the surface's Si49–Si61 parted, in a form 0.91 eV above the lowest product found in r²SCAN+rVV10. The barrier to that one wasn't calculated.", "r²SCAN+rVV10": 1.54, "HSE06-D3(BJ)": 1.77, "rev-vdW-DF2": 1.51, "RPBE": 1.69}, {"member": "CHF₃", "note": "Its own record lists a doubt.", "r²SCAN+rVV10": 0.94, "HSE06-D3(BJ)": 1.08, "rev-vdW-DF2": 0.95, "RPBE": 1.06}, {"member": "CH₂F₂", "note": "Its own record lists a doubt.", "r²SCAN+rVV10": 0.73, "HSE06-D3(BJ)": 0.82, "rev-vdW-DF2": 0.75, "RPBE": 0.9}, {"member": "CH₃Cl", "note": "Its own record lists a doubt.", "r²SCAN+rVV10": 0.4, "HSE06-D3(BJ)": 0.44, "rev-vdW-DF2": 0.42, "RPBE": 0.54}, {"member": "CH₃F", "note": "Its own record lists a doubt.", "r²SCAN+rVV10": 0.59, "HSE06-D3(BJ)": 0.67, "rev-vdW-DF2": 0.61, "RPBE": 0.79}, {"member": "COF₂", "note": "Other bonds changed too, so its value isn't this step's. Its path starts from an adduct with the surface, whose forming wasn't followed. Its path starts after some of the surface's atoms have changed their bonds, whose barrier wasn't calculated."}, {"member": "ClF₃", "note": "No saddle was found. Its own record lists a doubt.", "r²SCAN+rVV10": 0.0}, {"member": "Cl₂", "note": "No saddle was found. Its own record lists a doubt.", "r²SCAN+rVV10": 0.0}, {"member": "F₂", "note": "No saddle was found. Its own record lists a doubt. Its path starts with one bond already parted, for which no saddle was located.", "r²SCAN+rVV10": 0.0}, {"member": "NF₃", "note": "Its own record lists a doubt.", "r²SCAN+rVV10": 0.32, "HSE06-D3(BJ)": 0.53, "rev-vdW-DF2": 0.22, "RPBE": 0.38}, {"member": "PF₃", "note": "Its own record lists a doubt.", "r²SCAN+rVV10": 0.94, "HSE06-D3(BJ)": 1.01, "rev-vdW-DF2": 0.85, "RPBE": 1.04}, {"member": "SF₄", "note": "Its own record lists a doubt.", "r²SCAN+rVV10": 0.17, "HSE06-D3(BJ)": 0.21, "rev-vdW-DF2": 0.1, "RPBE": 0.24}, {"member": "SF₆", "note": "Its own record lists a doubt.", "r²SCAN+rVV10": 0.64, "HSE06-D3(BJ)": 0.97, "rev-vdW-DF2": 0.18, "RPBE": 0.34}, {"member": "SOCl₂", "note": "A path with no barrier was found. The rise from the adsorbed complex is unknown."}, {"member": "XeF₂", "note": "No saddle was found. Its own record lists a doubt.", "r²SCAN+rVV10": 0.0}], "agreement": {"margin": 0.03, "all methods but RPBE": {"on_each_member's_sign": {"agree": 11, "disagree": 0}, "on_each_pair's_order": {"agree": 43, "disagree": 8, "too_close_to_tell": 4}}, "all methods": {"on_each_member's_sign": {"agree": 11, "disagree": 0}, "on_each_pair's_order": {"agree": 43, "disagree": 8, "too_close_to_tell": 4}}, "HSE06-D3(BJ) against r²SCAN+rVV10": {"on_each_member's_sign": {"agree": 11, "disagree": 0}, "on_each_pair's_order": {"agree": 48, "disagree": 3, "too_close_to_tell": 4}, "mean_difference": 0.138, "mean_absolute_difference_as_percent_of_the_mean_size": 22.4, "mean_absolute_difference_in_changes_between_members_as_percent_of_their_mean_size": 24.1}, "rev-vdW-DF2 against r²SCAN+rVV10": {"on_each_member's_sign": {"agree": 11, "disagree": 0}, "on_each_pair's_order": {"agree": 47, "disagree": 4, "too_close_to_tell": 4}, "mean_difference": -0.0709, "mean_absolute_difference_as_percent_of_the_mean_size": 13.5, "mean_absolute_difference_in_changes_between_members_as_percent_of_their_mean_size": 26.7}, "RPBE against r²SCAN+rVV10": {"on_each_member's_sign": {"agree": 11, "disagree": 0}, "on_each_pair's_order": {"agree": 48, "disagree": 4, "too_close_to_tell": 3}, "mean_difference": 0.0818, "mean_absolute_difference_as_percent_of_the_mean_size": 22.1, "mean_absolute_difference_in_changes_between_members_as_percent_of_their_mean_size": 26.1}}}, {"quantity": "the saddle's energy from the gas, in eV", "methods_and_checks": ["Plane-wave PAW DFT on slabs in the DFT code, with no zero-point terms. A learned potential proposed the structures, r²SCAN+rVV10 converged them, and any other method is a single point on those. This sort of step hasn't been checked against measurements. Where 17 saddles from the same search were set against experiments, mostly for small molecules on silicon and metals, r²SCAN+rVV10's energy from the gas was off by 0.38 eV on average (70% of their mean size), and too low in 16. RPBE has no dispersion term, so can put a state that dispersion binds, as it does a large adsorbed molecule, far too high. The methods' agreement is therefore also counted without it."], "members": [{"member": "Br₂", "note": "A path with no barrier was found."}, {"member": "CCl₄", "note": "Its own record lists a doubt.", "r²SCAN+rVV10": -0.4, "HSE06-D3(BJ)": -0.28, "rev-vdW-DF2": -0.45, "RPBE": 0.28}, {"member": "CF₃I", "note": "Its own record lists a doubt.", "r²SCAN+rVV10": -0.22, "HSE06-D3(BJ)": -0.18, "rev-vdW-DF2": -0.28, "RPBE": 0.26}, {"member": "CF₄", "note": "Its own record lists a doubt. Its path leads to CF₃ (on 1 Si) + F (on 1 Si), with the surface's Si49–Si61 parted, in a form 0.91 eV above the lowest product found in r²SCAN+rVV10. The barrier to that one wasn't calculated.", "r²SCAN+rVV10": 1.32, "HSE06-D3(BJ)": 1.6, "rev-vdW-DF2": 1.32, "RPBE": 1.69}, {"member": "CHF₃", "note": "Its own record lists a doubt.", "r²SCAN+rVV10": 0.66, "HSE06-D3(BJ)": 0.81, "rev-vdW-DF2": 0.7, "RPBE": 1.06}, {"member": "CH₂F₂", "note": "Its own record lists a doubt.", "r²SCAN+rVV10": 0.45, "HSE06-D3(BJ)": 0.56, "rev-vdW-DF2": 0.5, "RPBE": 0.9}, {"member": "CH₃Cl", "note": "Its own record lists a doubt.", "r²SCAN+rVV10": 0.03, "HSE06-D3(BJ)": 0.02, "rev-vdW-DF2": 0.06, "RPBE": 0.54}, {"member": "CH₃F", "note": "Its own record lists a doubt.", "r²SCAN+rVV10": 0.31, "HSE06-D3(BJ)": 0.41, "rev-vdW-DF2": 0.35, "RPBE": 0.79}, {"member": "COF₂", "note": "Its own record lists a doubt. Its path starts from an adduct with the surface, whose forming wasn't followed. Its path starts after some of the surface's atoms have changed their bonds, whose barrier wasn't calculated.", "r²SCAN+rVV10": -0.57, "HSE06-D3(BJ)": -0.3, "rev-vdW-DF2": -0.6, "RPBE": 0.03}, {"member": "ClF₃", "note": "A path with no barrier was found."}, {"member": "Cl₂", "note": "A path with no barrier was found."}, {"member": "F₂", "note": "A path with no barrier was found."}, {"member": "NF₃", "note": "Its own record lists a doubt.", "r²SCAN+rVV10": 0.1, "HSE06-D3(BJ)": 0.37, "rev-vdW-DF2": 0.03, "RPBE": 0.38}, {"member": "PF₃", "note": "Its own record lists a doubt.", "r²SCAN+rVV10": 0.6, "HSE06-D3(BJ)": 0.59, "rev-vdW-DF2": 0.53, "RPBE": 1.04}, {"member": "SF₄", "note": "Its own record lists a doubt.", "r²SCAN+rVV10": -0.48, "HSE06-D3(BJ)": -0.25, "rev-vdW-DF2": -0.54, "RPBE": 0.2}, {"member": "SF₆", "note": "Its own record lists a doubt.", "r²SCAN+rVV10": 0.37, "HSE06-D3(BJ)": 0.7, "rev-vdW-DF2": -0.06, "RPBE": 0.34}, {"member": "SOCl₂", "note": "A path with no barrier was found."}, {"member": "XeF₂", "note": "A path with no barrier was found."}], "agreement": {"margin": 0.03, "all methods but RPBE": {"on_each_member's_sign": {"agree": 9, "disagree": 1, "too_close_to_tell": 2}, "on_each_pair's_order": {"agree": 57, "disagree": 5, "too_close_to_tell": 4}}, "all methods": {"on_each_member's_sign": {"agree": 5, "disagree": 4, "too_close_to_tell": 3}, "on_each_pair's_order": {"agree": 55, "disagree": 6, "too_close_to_tell": 5}}, "HSE06-D3(BJ) against r²SCAN+rVV10": {"on_each_member's_sign": {"agree": 11, "disagree": 0, "too_close_to_tell": 1}, "on_each_pair's_order": {"agree": 61, "disagree": 2, "too_close_to_tell": 3}, "mean_difference": 0.157, "mean_absolute_difference_as_percent_of_the_mean_size": 34.8, "mean_absolute_difference_in_changes_between_members_as_percent_of_their_mean_size": 21.6}, "rev-vdW-DF2 against r²SCAN+rVV10": {"on_each_member's_sign": {"agree": 9, "disagree": 1, "too_close_to_tell": 2}, "on_each_pair's_order": {"agree": 61, "disagree": 3, "too_close_to_tell": 2}, "mean_difference": -0.0508, "mean_absolute_difference_as_percent_of_the_mean_size": 16.9, "mean_absolute_difference_in_changes_between_members_as_percent_of_their_mean_size": 18.0}, "RPBE against r²SCAN+rVV10": {"on_each_member's_sign": {"agree": 7, "disagree": 3, "too_close_to_tell": 2}, "on_each_pair's_order": {"agree": 60, "disagree": 4, "too_close_to_tell": 2}, "mean_difference": 0.445, "mean_absolute_difference_as_percent_of_the_mean_size": 98.0, "mean_absolute_difference_in_changes_between_members_as_percent_of_their_mean_size": 32.2}}}, {"quantity": "the reaction energy, in eV", "methods_and_checks": ["Plane-wave PAW DFT on slabs in the DFT code, with no zero-point terms. A learned potential proposed the structures, r²SCAN+rVV10 converged them, and any other method is a single point on those. This sort of step hasn't been checked against measurements. Where 17 saddles from the same search were set against experiments, mostly for small molecules on silicon and metals, r²SCAN+rVV10's energy from the gas was off by 0.38 eV on average (70% of their mean size), and too low in 16. RPBE has no dispersion term, so can put a state that dispersion binds, as it does a large adsorbed molecule, far too high. The methods' agreement is therefore also counted without it. A member's note names its product. In a plain one just one of the gas's bonds has parted, no halogen has taken the site of one of the surface's anions, and no two of those have bonded. A product that has reacted further can lie far lower, and so doesn't compare with plain ones."], "members": [{"member": "Br₂", "note": "Its own record lists a doubt. Its path ends as 2 Br (each on 1 Si), with the surface's Si49–Si73 and Si56–Si68 and Si65–Si73 parted, and Si72–Si73 formed. It's to the lowest product found, which is at another bond or site than the path. The path's own is -3.37 eV in r²SCAN+rVV10. The lowest product found is 2 Br (each on 1 Si), which leaves two unpaired electrons on the surface.", "r²SCAN+rVV10": -4.85, "HSE06-D3(BJ)": -5.01, "rev-vdW-DF2": -4.34, "RPBE": -3.79}, {"member": "CCl₄", "note": "Its own record lists a doubt. Its path ends as CCl₃ (on 1 Si) + Cl (on 1 Si).", "r²SCAN+rVV10": -3.7, "HSE06-D3(BJ)": -3.88, "rev-vdW-DF2": -3.4, "RPBE": -2.79}, {"member": "CF₃I", "note": "Its own record lists a doubt. Its path ends as CF₃ (on 1 Si) + I (on 1 Si). It's to the lowest product found, which is at another bond or site than the path. The path's own is -3.17 eV in r²SCAN+rVV10. The lowest product found with no other bond of the gas parted is another form of CF₃ (on 1 Si) + I (on 1 Si), which leaves two unpaired electrons on the surface.", "r²SCAN+rVV10": -3.44, "HSE06-D3(BJ)": -3.61, "rev-vdW-DF2": -3.06, "RPBE": -2.37}, {"member": "CF₄", "note": "Its own record lists a doubt. Its path ends as CF₃ (on 1 Si) + F (on 1 Si), with the surface's Si49–Si61 parted. It's to the lowest product found, which is at another bond or site than the path. The path's own is -2.15 eV in r²SCAN+rVV10. The lowest product found with no other bond of the gas parted is CF₃ (on 1 Si) + F (on 1 Si).", "r²SCAN+rVV10": -3.06, "HSE06-D3(BJ)": -2.96, "rev-vdW-DF2": -2.87, "RPBE": -2.41}, {"member": "CHF₃", "note": "Its own record lists a doubt. Its path ends as CF₂ (on 2 Si) + F (on 1 Si) + H (on 1 Si), with the surface's Si69–Si74 parted. It's to the lowest product found, which is at another bond or site than the path. The path's own is -2.89 eV in r²SCAN+rVV10. The lowest product found with no other bond of the gas parted is CHF₂ (on 1 Si) + F (on 1 Si).", "r²SCAN+rVV10": -2.95, "HSE06-D3(BJ)": -2.9, "rev-vdW-DF2": -2.73, "RPBE": -2.31}, {"member": "CH₂F₂", "note": "Its own record lists a doubt. Its path ends as CH₂F (on 1 Si) + F (on 1 Si).", "r²SCAN+rVV10": -3.33, "HSE06-D3(BJ)": -3.3, "rev-vdW-DF2": -3.04, "RPBE": -2.66}, {"member": "CH₃Cl", "note": "Its own record lists a doubt. Its path ends as CH₃ (on 1 Si) + Cl (on 1 Si). It's to the lowest product found, which is at another bond or site than the path. The path's own is -3.44 eV in r²SCAN+rVV10. r²SCAN+rVV10 chose that product, and in RPBE the record's other one is lower. The lowest product found with no other bond of the gas parted is another form of CH₃ (on 1 Si) + Cl (on 1 Si), which leaves two unpaired electrons on the surface.", "r²SCAN+rVV10": -3.5, "HSE06-D3(BJ)": -3.49, "rev-vdW-DF2": -3.11, "RPBE": -2.63}, {"member": "CH₃F", "note": "Its own record lists a doubt. Its path ends as CH₃ (on 1 Si) + F (on 1 Si). It's to the lowest product found. The path's own is -3.93 eV in r²SCAN+rVV10. The lowest product found with no other bond of the gas parted is another form of CH₃ (on 1 Si) + F (on 1 Si).", "r²SCAN+rVV10": -3.98, "HSE06-D3(BJ)": -3.97, "rev-vdW-DF2": -3.63, "RPBE": -3.3}, {"member": "COF₂", "note": "Its own record lists a doubt. Its path starts from an adduct with the surface, whose forming wasn't followed. Its path starts after some of the surface's atoms have changed their bonds, whose barrier wasn't calculated. Its path ends as COF (on 1 Si) + F (on 1 Si).", "r²SCAN+rVV10": -3.38, "HSE06-D3(BJ)": -3.33, "rev-vdW-DF2": -3.17, "RPBE": -2.78}, {"member": "ClF₃", "note": "Its own record lists a doubt. Its path ends as ClF₂ (on 1 Si) + F (on 1 Si). Off the path, one of the potential's adsorbed complexes fell in DFT to Cl (on 1 Si) + 3 F (each on 1 Si), for a lower reaction energy, of -12.23 eV in r²SCAN+rVV10, which includes any change in the surface's own bonds.", "r²SCAN+rVV10": -6.79, "HSE06-D3(BJ)": -6.78, "rev-vdW-DF2": -6.41, "RPBE": -5.77}, {"member": "Cl₂", "note": "Its own record lists a doubt. Its path ends as 2 Cl (each on 1 Si). It's to the lowest product found, which is at another bond or site than the path. The path's own is -5.47 eV in r²SCAN+rVV10. r²SCAN+rVV10 chose that product, and in RPBE the record's other one is lower. The lowest product found is another form of 2 Cl (each on 1 Si), which leaves two unpaired electrons on the surface.", "r²SCAN+rVV10": -5.54, "HSE06-D3(BJ)": -5.6, "rev-vdW-DF2": -5.01, "RPBE": -4.55}, {"member": "F₂", "note": "Its own record lists a doubt. Its path ends as 2 F (each on 1 Si).", "r²SCAN+rVV10": -9.6, "HSE06-D3(BJ)": -9.53, "rev-vdW-DF2": -9.06, "RPBE": -8.71}, {"member": "NF₃", "note": "Its own record lists a doubt. Its path ends as F (on 1 Si) + NF₂ (on 1 Si).", "r²SCAN+rVV10": -5.01, "HSE06-D3(BJ)": -4.96, "rev-vdW-DF2": -4.69, "RPBE": -4.16}, {"member": "PF₃", "note": "Its own record lists a doubt. Its path ends as F (on 1 Si) + PF₂ (on 1 Si), with the surface's Si49–Si73 and Si65–Si73 parted, and Si72–Si73 formed. It's to the lowest product found, which is at another bond or site than the path. The path's own is -1.82 eV in r²SCAN+rVV10. The lowest product found with no other bond of the gas parted is F (on 1 Si) + PF₂ (on 1 Si).", "r²SCAN+rVV10": -2.08, "HSE06-D3(BJ)": -2.19, "rev-vdW-DF2": -1.89, "RPBE": -1.49}, {"member": "SF₄", "note": "Its own record lists a doubt. Its path ends as F (on 1 Si) + SF₃ (on 1 Si).", "r²SCAN+rVV10": -3.87, "HSE06-D3(BJ)": -3.92, "rev-vdW-DF2": -3.68, "RPBE": -3.06}, {"member": "SF₆", "note": "Its own record lists a doubt. Its path ends as 2 F (each on 1 Si) + SF₄ (near the surface, with no covalent bond to it), with the surface's Si56–Si71 parted. That has reacted further, for -4.31 eV in r²SCAN+rVV10, and the value is to the lowest product found that hasn't. The lowest product found with no other bond of the gas parted is F (on 1 Si) + SF₅ (on 1 Si).", "r²SCAN+rVV10": -3.7, "HSE06-D3(BJ)": -3.67, "rev-vdW-DF2": -3.69, "RPBE": -3.01}, {"member": "SOCl₂", "note": "Its own record lists a doubt. Its path ends as Cl (on 1 Si) + SOCl (on 1 Si). It's to the lowest product found, which is at another bond or site than the path. The path's own is -2.98 eV in r²SCAN+rVV10. The lowest product found with no other bond of the gas parted is another form of Cl (on 1 Si) + SOCl (on 1 Si).", "r²SCAN+rVV10": -3.69, "HSE06-D3(BJ)": -4.02, "rev-vdW-DF2": -3.38, "RPBE": -2.61}, {"member": "XeF₂", "note": "Its own record lists a doubt. Its path ends as F (on 1 Si) + XeF (on 1 Si). It's to the lowest product found, which is at another bond or site than the path. The path's own is -4.20 eV in r²SCAN+rVV10. The lowest product found with no other bond of the gas parted is another form of F (on 1 Si) + XeF (on 1 Si).", "r²SCAN+rVV10": -4.38, "HSE06-D3(BJ)": -4.52, "rev-vdW-DF2": -4.04, "RPBE": -3.66}], "agreement": {"margin": 0.03, "all methods but RPBE": {"on_each_member's_sign": {"agree": 18, "disagree": 0}, "on_each_pair's_order": {"agree": 139, "disagree": 10, "too_close_to_tell": 4}}, "all methods": {"on_each_member's_sign": {"agree": 18, "disagree": 0}, "on_each_pair's_order": {"agree": 133, "disagree": 15, "too_close_to_tell": 5}}, "HSE06-D3(BJ) against r²SCAN+rVV10": {"on_each_member's_sign": {"agree": 18, "disagree": 0}, "on_each_pair's_order": {"agree": 145, "disagree": 4, "too_close_to_tell": 4}, "mean_difference": -0.0439, "mean_absolute_difference_as_percent_of_the_mean_size": 2.1, "mean_absolute_difference_in_changes_between_members_as_percent_of_their_mean_size": 7.6}, "rev-vdW-DF2 against r²SCAN+rVV10": {"on_each_member's_sign": {"agree": 18, "disagree": 0}, "on_each_pair's_order": {"agree": 144, "disagree": 4, "too_close_to_tell": 5}, "mean_difference": 0.314, "mean_absolute_difference_as_percent_of_the_mean_size": 7.4, "mean_absolute_difference_in_changes_between_members_as_percent_of_their_mean_size": 9.1}, "RPBE against r²SCAN+rVV10": {"on_each_member's_sign": {"agree": 18, "disagree": 0}, "on_each_pair's_order": {"agree": 141, "disagree": 6, "too_close_to_tell": 6}, "mean_difference": 0.822, "mean_absolute_difference_as_percent_of_the_mean_size": 19.2, "mean_absolute_difference_in_changes_between_members_as_percent_of_their_mean_size": 11.9}}}, {"quantity": "the adsorption energy, in eV", "methods_and_checks": ["Plane-wave PAW DFT on slabs in the DFT code, with no zero-point terms. A learned potential proposed the structures, r²SCAN+rVV10 converged them, and any other method is a single point on those. This sort of step hasn't been checked against measurements. Where 17 saddles from the same search were set against experiments, mostly for small molecules on silicon and metals, r²SCAN+rVV10's energy from the gas was off by 0.38 eV on average (70% of their mean size), and too low in 16. RPBE has no dispersion term, so can put a state that dispersion binds, as it does a large adsorbed molecule, far too high. The methods' agreement is therefore also counted without it."], "members": [{"member": "CCl₄", "note": "Its own record lists a doubt.", "r²SCAN+rVV10": -0.6, "HSE06-D3(BJ)": -0.71, "rev-vdW-DF2": -0.6, "RPBE": 0.21}, {"member": "CF₃I", "note": "Its own record lists a doubt.", "r²SCAN+rVV10": -0.55, "HSE06-D3(BJ)": -0.57, "rev-vdW-DF2": -0.56, "RPBE": -0.18}, {"member": "CF₄", "note": "Its own record lists a doubt.", "r²SCAN+rVV10": -0.22, "HSE06-D3(BJ)": -0.16, "rev-vdW-DF2": -0.19, "RPBE": 0.13}, {"member": "CHF₃", "note": "Its own record lists a doubt.", "r²SCAN+rVV10": -0.28, "HSE06-D3(BJ)": -0.26, "rev-vdW-DF2": -0.25, "RPBE": 0.07}, {"member": "CH₂F₂", "note": "Its own record lists a doubt.", "r²SCAN+rVV10": -0.29, "HSE06-D3(BJ)": -0.26, "rev-vdW-DF2": -0.25, "RPBE": 0.08}, {"member": "CH₃Cl", "note": "Its own record lists a doubt.", "r²SCAN+rVV10": -0.37, "HSE06-D3(BJ)": -0.42, "rev-vdW-DF2": -0.36, "RPBE": 0.12}, {"member": "CH₃F", "note": "Its own record lists a doubt.", "r²SCAN+rVV10": -0.28, "HSE06-D3(BJ)": -0.26, "rev-vdW-DF2": -0.25, "RPBE": 0.09}, {"member": "COF₂", "note": "Its own record lists a doubt. Its path starts from an adduct with the surface, whose forming wasn't followed. Its path starts after some of the surface's atoms have changed their bonds, whose barrier wasn't calculated.", "r²SCAN+rVV10": -0.27, "HSE06-D3(BJ)": -0.26, "rev-vdW-DF2": -0.23, "RPBE": 0.05}, {"member": "NF₃", "note": "Its own record lists a doubt.", "r²SCAN+rVV10": -0.22, "HSE06-D3(BJ)": -0.16, "rev-vdW-DF2": -0.19, "RPBE": 0.11}, {"member": "PF₃", "note": "Its own record lists a doubt.", "r²SCAN+rVV10": -0.35, "HSE06-D3(BJ)": -0.42, "rev-vdW-DF2": -0.31, "RPBE": 0.09}, {"member": "SF₄", "note": "Its own record lists a doubt. The gas is whole there, but already has a chemical bond to the surface.", "r²SCAN+rVV10": -0.65, "HSE06-D3(BJ)": -0.46, "rev-vdW-DF2": -0.64, "RPBE": -0.04}, {"member": "SF₆", "note": "Its own record lists a doubt.", "r²SCAN+rVV10": -0.27, "HSE06-D3(BJ)": -0.27, "rev-vdW-DF2": -0.24, "RPBE": 0.13}, {"member": "SOCl₂", "note": "Its own record lists a doubt. The gas is whole there, but already has a chemical bond to the surface.", "r²SCAN+rVV10": -0.59, "HSE06-D3(BJ)": -0.59, "rev-vdW-DF2": -0.6, "RPBE": 0.02}], "agreement": {"margin": 0.03, "all methods but RPBE": {"on_each_member's_sign": {"agree": 13, "disagree": 0}, "on_each_pair's_order": {"agree": 61, "disagree": 3, "too_close_to_tell": 14}}, "all methods": {"on_each_member's_sign": {"agree": 2, "disagree": 10, "too_close_to_tell": 1}, "on_each_pair's_order": {"agree": 34, "disagree": 19, "too_close_to_tell": 25}}, "HSE06-D3(BJ) against r²SCAN+rVV10": {"on_each_member's_sign": {"agree": 13, "disagree": 0}, "on_each_pair's_order": {"agree": 61, "disagree": 3, "too_close_to_tell": 14}, "mean_difference": 0.0108, "mean_absolute_difference_as_percent_of_the_mean_size": 13.0, "mean_absolute_difference_in_changes_between_members_as_percent_of_their_mean_size": 45.3}, "rev-vdW-DF2 against r²SCAN+rVV10": {"on_each_member's_sign": {"agree": 13, "disagree": 0}, "on_each_pair's_order": {"agree": 65, "disagree": 0, "too_close_to_tell": 13}, "mean_difference": 0.0208, "mean_absolute_difference_as_percent_of_the_mean_size": 6.3, "mean_absolute_difference_in_changes_between_members_as_percent_of_their_mean_size": 11.8}, "RPBE against r²SCAN+rVV10": {"on_each_member's_sign": {"agree": 2, "disagree": 10, "too_close_to_tell": 1}, "on_each_pair's_order": {"agree": 36, "disagree": 16, "too_close_to_tell": 26}, "mean_difference": 0.448, "mean_absolute_difference_as_percent_of_the_mean_size": 117.8, "mean_absolute_difference_in_changes_between_members_as_percent_of_their_mean_size": 87.2}}}]}